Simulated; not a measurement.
{"formula": "LaAu4In3", "space_group": "R-3m", "property": "Mössbauer parameters", "of": {"nucleus": "197Au"}, "method": {"name": "r²SCAN", "program": "dft", "known_error": "Those of linear gold(I) were 11 to 38% too small, and those of square-planar gold(III) up to 1.9 mm/s off, most of all where the measured one is near zero."}, "notes": ["Spin–orbit coupling is left out, which can move the gradients at and beside Au and In. In our tests it moved some heavy elements' by next to nothing, and Bi's in Bi₂Se₃ by over half.", "The line was fitted to shifts from −1.47 to +2.45 mm/s, so one outside that range may be further off."], "structure": {"cell": {"a": 4.608, "c": 29.297}, "sites": [["La", "3a", 0, 0, 0], ["Au", "6c", 0, 0, 0.1282], ["Au", "6c", 0, 0, 0.3913], ["In", "3b", 0, 0, 0.5], ["In", "6c", 0, 0, 0.2452]], "relaxed_in": "r²SCAN", "starting_structure": "a calculated one from the Alexandria database"}, "values": {"sites": {"Au1": {"isomer_shift_mm_per_s": null, "quadrupole_splitting_mm_per_s": 0.29, "Vzz_1e21_V_per_m2": 2.72, "asymmetry": 0, "Vzz_axis": "along c"}, "Au2": {"isomer_shift_mm_per_s": null, "quadrupole_splitting_mm_per_s": 0.44, "Vzz_1e21_V_per_m2": 4.12, "asymmetry": 0, "Vzz_axis": "along c"}}}, "ground_state": {"method": "r²SCAN", "program": "dft", "energy_above_hull_meV_per_atom": 63, "magnetic_order": "none"}, "notes_on_the_results": {"notes": ["The parameters are for atoms at rest. Velocities are for the γ ray of 77.3 keV. The splitting has the sign of eQVzz, for the ground level's tabulated quadrupole moment Q of +547 mb (Stone, IAEA, INDC(NDS)-0833, 2021). A site's number counts its element's sites in the structure's order.", "At Au1 the isomer shift comes out as +2.81 mm/s.", "At Au2 the isomer shift comes out as +6.20 mm/s.", "By Löwdin's projections in the DFT code, Au1's d orbitals hold 9.67 electrons, and dxy + dx²−y² − (dxz + dyz)/2 − dz² is −0.05, with z along the axis of Vzz; Au2's d orbitals hold 9.63 electrons, and dxy + dx²−y² − (dxz + dyz)/2 − dz² is −0.03, with z along the axis of Vzz. These counts move charge from anions to cations, so they compare only between sites with like neighbours, and to about 0.03 electron. A positive imbalance makes Vzz more positive, but uneven p orbitals, which aren't counted, often outweigh it.", "The isomer shift is against a source in Pt, from the density at the nucleus by a straight line that is fitted to the measured shifts of 12 sites. It misses those by nearly a fifth of their range, so the shift isn't given as a value."]}, "run_times": {"this_property": ["r²SCAN single point with electric field gradients (8 atoms, 2,700 k-points): 91 s on 4 vCPUs (Intel Xeon).", "r²SCAN single point with electric field gradients on a coarser k-mesh as a check (8 atoms, 1,323 k-points): 49 s on 4 vCPUs (Intel Xeon).", "r²SCAN single point (8 atoms, 578 k-points): 25 s on 4 vCPUs (AMD EPYC).", "Together these used 11 vCPU-minutes."]}}